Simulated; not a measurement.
{"formula": "Ba2PdO2F2", "space_group": "I4/mmm", "property": "surface energy and work function", "of": {"face": "(0 0 1)", "termination": "half a plane of F, with Ba at 1.62 Å beneath it as cut"}, "method": {"name": "r²SCAN on a slab", "program": "dft", "known_error": "In our r²SCAN tests, work functions were 0.2 eV too low on average and up to 0.7 (37 faces of 16 crystals), and five elements' mean surface energies within 21% of measurement; compounds' are untested."}, "notes": ["The surface stress is rough: in our test on one face of a metal, it went from 0.8 to 1.9 N/m with the mesh and the thickness.", "The cut leaves half of one plane on each side, and a face that ends in a whole plane can have very different values.", "The cut breaks 23.1 Ba–F (2.63 Å) bonds per nm², for the two new faces together.", "The slab is bare and stoichiometric. A learned potential (PET-OMat) chose its cut and starting positions, from which r²SCAN relaxed it. A reconstruction may have been missed, and no other thickness was tried.", "The remaining notes are on the crystal's structure and ground state.", "Without a U, r²SCAN can turn an insulating oxide or halide with moments into a metal.", "r²SCAN can give a metal moments that are too large, or that the real one lacks, and can choose the wrong order."], "caution": "Some of these results are doubtful; see the notes after them.", "structure": {"cell": {"a": 4.158, "c": 14.028}, "sites": [["Ba", "4e", 0, 0, 0.3653], ["Pd", "2a", 0, 0, 0], ["O", "4c", 0, 0.5, 0], ["F", "4d", 0, 0.5, 0.25]], "relaxed_in": "r²SCAN", "starting_structure": "a measured one from the Crystallography Open Database", "slab": {"atoms": 14, "thickness_A": 14.0, "surface_cell": {"a": 4.16, "b": 4.16, "gamma": 90.0}}}, "values": {"surface_energy_J_per_m2": 0.58, "work_function_eV": 4.28, "tensile_surface_stress_averaged_over_directions_N_per_m": 3.1, "outer_atoms_move_out_from_slab_middle_A": {"F": -0.84}}, "ground_state": {"method": "r²SCAN", "program": "dft", "energy_above_hull_meV_per_atom": 66, "magnetic_order": "ferromagnetic", "kind_of_order_is_decided_in_this_method": false}, "notes_on_the_results": {"notes": ["Relaxing moves F atoms by up to 1.8 Å, so the values are of a face that has rearranged, and may no longer end as it was cut.", "The slab loses the crystal's weak moments, of up to 0.09 μB, so its energy is counted from the crystal without them. A run can lose moments even where they would lower its energy, so a slab with moments may be lower."]}, "run_times": {"this_property": ["The learned potential PET-OMat, first guess at the structure, which DFT may not use (7 atoms): 7 s on 4 vCPUs (Intel Xeon).", "The learned potential PET-OMat, screening and relaxations of candidate slabs, 3 runs (at most 96 atoms): from 44 s (1 face) to 4.5 min (13 faces) on 16 vCPUs, summing to 6.2 min.", "r²SCAN relaxation in a fixed cell, 7 runs (spin-polarised, cell with vacuum): from 45 s (14 atoms, 81 k-points, 6 steps) to 5.0 min (56 atoms, 20 k-points, 9 steps) on 16 vCPUs (AMD EPYC), summing to 18 min.", "r²SCAN single point, 16 runs: from 28 s (14 atoms, 884 k-points) to 4.2 min (42 atoms, 52 k-points, spin-polarised, cell with vacuum) on 16 vCPUs (AMD EPYC), summing to 26 min.", "r²SCAN single point (7 atoms, 1,690 k-points): 60 s on 4 vCPUs (AMD EPYC).", "Together these used 13 vCPU-hours.", "These runs were for 5 cuts of its faces together."]}}